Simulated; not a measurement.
{"series": "HCN* → CN* + H* on Mo₃Si(110)", "what_changes": "the layer that covers the face", "about": "These values are gathered from the members' own records, and the series may have further members that aren't given here. A pair of members is compared in the methods that have both. The methods disagree on it if two put it in opposite orders, each by more than any stated margin, and it's otherwise too close to tell if one is within that margin. Signs are counted likewise. A percentage is null where the mean size is within the margin. Agreement between methods doesn't show that they're right.", "quantities": [{"quantity": "the top above the free molecule, in eV", "methods_and_checks": ["Plane-wave PAW DFT. rev-vdW-DF2 made the structures and vibrations, from starts that learned potentials proposed, and r²SCAN+rVV10, optB88-vdW and RPBE are single points on those structures. optB88-vdW is close kin to rev-vdW-DF2, so their agreement shows little. RPBE has no dispersion, so it binds large fragments too weakly, to the slab and to each other. A star marks what is adsorbed. Energies are electronic, with no zero-point energy unless they say so. PET-MAD ran with D3 dispersion. A covered cell keeps its whole layer, and no barrier to getting through that is counted. Against 15 barriers of small molecules on Ru, Rh, Ir and NiAl, derived from measurements (three are those of functionals that match molecular beams, one of them RPBE), the mean absolute error was 0.41 eV (46% of the mean size) in rev-vdW-DF2, 0.50 (55%) in r²SCAN+rVV10, 0.35 (39%) in optB88-vdW and 0.16 (18%) in RPBE. On average rev-vdW-DF2 put the 7 from the gas 0.56 eV (77%) too low, the 5 splittings on the surface 0.29 eV (31%) too low and the 3 recombinations 0.28 eV (22%) too high. In rev-vdW-DF2, 29 differences between them of over 0.2 eV (0.87 on average) were 58% off, and 86% had the right sign. So rev-vdW-DF2 missed our pass mark (0.2 eV and 25%, with differences under 50% off and 85% right in sign). RPBE met it. Trends between faces are barely tested. No measured case had a halogen, a precursor or a large ligand, or was on Mo or a silicide. That check is of clean faces. Among spectators only two values were checked, water's binding among O on Ru and CO's barrier to burning among O on Rh (with 0.44 of a layer, against the measured 0.5), and the mean absolute error was 0.18 eV (20% of the mean size) in rev-vdW-DF2, 0.33 (37%) in r²SCAN+rVV10, 0.18 (21%) in optB88-vdW and 0.27 (30%) in RPBE. These are too few for a pass."], "members": [{"member": "none", "rev-vdW-DF2": -0.55, "r²SCAN+rVV10": -0.52, "optB88-vdW": -0.49, "RPBE": 0.11}, {"member": "Si*, 24 in the cell, or 17.7 a nm²", "note": "The saddle's mode hardly changes the reacting C–H distance, so it's mainly another motion, such as a turn, a slide or an approach to the slab. Its own record lists doubts.", "rev-vdW-DF2": 0.05, "r²SCAN+rVV10": -0.11, "optB88-vdW": 0.05, "RPBE": 0.51}], "agreement": {"margin": 0.05, "all methods but RPBE": {"on_each_member's_sign": {"agree": 1, "disagree": 0, "too_close_to_tell": 1}, "on_each_pair's_order": {"agree": 1, "disagree": 0}}, "all methods": {"on_each_member's_sign": {"agree": 0, "disagree": 2}, "on_each_pair's_order": {"agree": 1, "disagree": 0}}, "r²SCAN+rVV10 against rev-vdW-DF2": {"on_each_member's_sign": {"agree": 1, "disagree": 0, "too_close_to_tell": 1}, "on_each_pair's_order": {"agree": 1, "disagree": 0}, "mean_difference": -0.065, "mean_absolute_difference_as_percent_of_the_mean_size": 31.7, "mean_absolute_difference_in_changes_between_members_as_percent_of_their_mean_size": 31.7}, "optB88-vdW against rev-vdW-DF2": {"on_each_member's_sign": {"agree": 1, "disagree": 0, "too_close_to_tell": 1}, "on_each_pair's_order": {"agree": 1, "disagree": 0}, "mean_difference": 0.03, "mean_absolute_difference_as_percent_of_the_mean_size": 10.0, "mean_absolute_difference_in_changes_between_members_as_percent_of_their_mean_size": 10.0}, "RPBE against rev-vdW-DF2": {"on_each_member's_sign": {"agree": 0, "disagree": 1, "too_close_to_tell": 1}, "on_each_pair's_order": {"agree": 1, "disagree": 0}, "mean_difference": 0.56, "mean_absolute_difference_as_percent_of_the_mean_size": 186.7, "mean_absolute_difference_in_changes_between_members_as_percent_of_their_mean_size": 33.3}}}]}